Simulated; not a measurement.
{"formula": "SrSc4O6", "space_group": "Cmcm", "property": "Bader charges", "method": {"name": "r²SCAN, with Bader's analysis of the density", "program": "our DFT code", "known_error": "In our tests on over 100 crystals, our DFT code's and VASP's mean charges of an element differed by 0.01 e in the median, and by about 0.3 e at most, in perchlorates, where our DFT code's match a calculation with all the electrons."}, "notes": ["Sites are numbered by element in the order of the structure's list, and are given only where an element's atoms differ by 0.05 e or more.", "A Bader charge is not an oxidation state: in a salt it's usually smaller, and in an alloy it also counts how the atoms share the space.", "Our own script averages the atoms' charges, and gives any maximum of the density on a bond between two like atoms of a non-metal or metalloid to those atoms.", "Electrons between the atoms, as in an electride, count as an atom's unless the density has a maximum there."], "structure": {"cell": {"a": 3.161, "b": 10.436, "c": 16.064}, "sites": [["Sr", "4c", 0, 0.1549, 0.25], ["Sc", "8f", 0, 0.0986, 0.6319], ["Sc", "8f", 0, 0.363, 0.5421], ["O", "4a", 0, 0, 0], ["O", "4c", 0, 0.8331, 0.25], ["O", "8f", 0, 0.2722, 0.0853], ["O", "8f", 0, 0.4655, 0.6531]], "relaxed_in": "r²SCAN", "starting_structure": "a calculated one from the Alexandria database"}, "values": {"mean_charges_e": {"Sr": 1.56, "Sc": 1.84, "O": -1.49}, "charges_of_unlike_sites_e": {"Sc1": 1.93, "Sc2": 1.76, "O1": -1.55, "O2": -1.4, "O3": -1.54, "O4": -1.44}, "mean_basin_volumes_Å3": {"Sr": 15.1, "Sc": 9.2, "O": 13.5}}, "ground_state": {"method": "r²SCAN", "program": "our DFT code", "energy_above_hull_meV_per_atom": 78, "magnetic_order": "none"}, "run_times": {"this_property": ["Our DFT code, r²SCAN single point with Bader charges (22 atoms, 441 k-points): 17 s on 16 vCPUs (AMD EPYC)."]}}